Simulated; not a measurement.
{"formula": "NiPS", "space_group": "P2_1/c", "property": "Bader charges", "method": {"name": "r²SCAN, with Bader's analysis of the density", "program": "our DFT code", "known_error": "In our tests on over 100 crystals, our DFT code's and VASP's mean charges of an element differed by 0.01 e in the median, and by about 0.3 e at most, in perchlorates, where our DFT code's match a calculation with all the electrons."}, "notes": ["A Bader charge is not an oxidation state: in a salt it's usually smaller, and in an alloy it also counts how the atoms share the space.", "Our own script averages the atoms' charges, and gives any maximum of the density on a bond between two like atoms of a non-metal or metalloid to those atoms.", "Electrons between the atoms, as in an electride, count as an atom's unless the density has a maximum there.", "The remaining notes are on the crystal's structure and ground state.", "r²SCAN can give a metal moments that are too large, or that the real one lacks, and can choose the wrong order."], "values": {"mean_charges_e": {"Ni": 0.48, "P": 0.19, "S": -0.67}, "mean_basin_volumes_Å3": {"Ni": 10.3, "P": 15.5, "S": 18.1}}, "structure": {"cell": {"a": 5.715, "b": 5.553, "c": 5.702, "beta": 104.09}, "sites": [["Ni", "4e", 0.2453, 0.0054, 0.2487], ["P", "4e", 0.1481, 0.1158, 0.8494], ["S", "4e", 0.341, 0.6138, 0.1636]], "relaxed_in": "r²SCAN", "starting_structure": "a calculated one from the Alexandria database"}, "ground_state": {"method": "r²SCAN", "program": "our DFT code", "energy_above_hull_meV_per_atom": 35, "magnetic_order": "ferromagnetic"}, "notes_on_the_results": {"notes": ["The remaining notes are on the crystal's structure and ground state.", "The crystal lies 35 meV per atom above another structure of this formula, one built by analogy with a form of PdPS, in space group Pbcn."]}, "run_times": {"this_property": ["Our DFT code, r²SCAN single point with Bader charges (12 atoms, 540 k-points, spin-polarised): 52 s on 16 vCPUs (AMD EPYC)."]}}